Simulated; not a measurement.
{"material": "amorphous As₄₅Se₅₅", "family": "selector and phase-change alloys", "design": {"base": "Se", "second": "As", "second_percent": 45, "third": null, "third_percent": 0, "fourth": null, "fourth_percent": 0}, "nominal_atomic_percent": {"As": 45.0, "Se": 55.0}, "method": "One cell of this glass, which learned potentials quenched from the melt and DFT then relaxed. One cell's values scatter about the glass's. The melts were cooled under a load, which was chosen to bring six trial glasses near their measured densities. So fast a quench leaves more disorder than a real glass has, and the composition may really crystallise or unmix. VASP then calculated the cells in r²SCAN+rVV10 at one k-point, without spin. A cell counts as relaxed if no force is over 0.15 eV/Å. A learned potential proposes how the ions follow a strain or a field, and directions in which it slides are pinned. That can leave one cell's modulus a fifth too high. The moduli are Voigt's averages, an upper bound. Neighbours are counted within 0.4 Å of the sum of their covalent radii but not across four-membered rings, and their means are over the atoms. The mean bond length averages each kind of bond's median. The formation energy is from the elements' crystals and molecules, whose runs had their own cutoff and k-meshes, with no correction. The electrons' responses are plain r²SCAN's. The spectrum is of independent electrons on a finer mesh, with the empty bands raised by HSE06's shift. Tauc's line is fitted where α is 100,000 to 400,000 per cm. The index is at 1550 nm, from that spectrum alone. The index leaves out the defects' absorption, below the Tauc gap or under 0.25 eV in r²SCAN. A nearly gapless cell's index can be a fifth from the others'.", "check_against_measurements": {"summary": "Against measurements on chalcogenide films and glasses, this method's mean error, and its root-mean-square error in a change, were: density 3% low and 4% (32 cases, and 1 with no value); Young's modulus 14% low and 20% (32 cases); index 7% high and 11% (18 cases); dielectric constant κ 4% high and 24% (8 cases, and 2 with no value); Tauc gap 22% low and 29% (27 cases). Over amorphous materials of all sorts, they were 1% high and 2% for 50 bond lengths, and 1% high and 13% for 53 coordination numbers. Between like materials the Tauc gap did no better than predicting no change. There were too few cases to judge dielectric constant κ. No formation energy or thermal conductivity was compared.", "properties": {"density": {"bar": "met", "least_change_taken_as_resolved": "10%"}, "Young's modulus": {"bar": "missed, with an error in a change of 20%, against a bar of 13% and 44% for predicting no change", "least_change_taken_as_resolved": "22%"}, "refractive index": {"bar": "missed, with an error in a change of 11%, against a bar of 3.5% and 22% for predicting no change", "least_change_taken_as_resolved": "13%"}, "mean bond length": {"bar": "missed, with an error in a change of 2.7% among films, against a bar of 2% and 22% for predicting no change", "least_change_taken_as_resolved": "4%"}, "mean coordination number": {"bar": "missed, with an error in a change of 13% (15% among films), against a bar of 10% and 69% for predicting no change", "least_change_taken_as_resolved": "17%"}}, "failed": {"Tauc gap, between like materials": "an error in a change of 29%, against a bar of 9% and 24% for predicting no change"}}, "atoms_in_the_cell": {"As": 44, "Se": 54}, "density_g_per_cm3": 4.384, "youngs_modulus_gpa": 12.958, "mean_coordination": 2.449, "mean_bond_length_angstrom": 2.436, "formation_energy_ev_per_atom": -0.023, "bulk_modulus_gpa": 12.59, "shear_modulus_gpa": 4.877, "failures": [], "structure_from_the_learned_potential": {"cubic_cell_side_angstrom": 14.127, "positions_angstrom": {"As": [[7.747, 7.439, 9.326], [5.236, 8.094, 11.744], [8.637, 4.294, 9.542], [5.477, 1.719, 9.209], [8.525, 12.47, 13.632], [13.922, 0.822, 1.733], [13.302, 6.36, 8.454], [4.107, 12.11, 10.277], [8.411, 0.429, 7.472], [7.227, 10.444, 7.298], [12.602, 7.189, 2.172], [12.233, 7.205, 4.573], [3.665, 2.124, 12.473], [13.886, 11.886, 3.392], [12.733, 9.501, 5.508], [0.497, 7.771, 6.833], [10.963, 1.564, 9.96], [1.392, 3.041, 13.169], [3.025, 13.631, 8.568], [4.034, 10.968, 2.972], [10.577, 0.26, 1.387], [4.805, 14.116, 3.739], [6.257, 11.32, 1.967], [12.996, 3.122, 3.994], [4.393, 13.097, 13.463], [6.598, 6.139, 3.918], [12.611, 5.679, 13.688], [5.096, 2.773, 6.954], [9.738, 7.09, 4.346], [10.786, 11.741, 7.475], [2.042, 1.779, 2.219], [11.592, 9.102, 0.945], [12.721, 4.811, 11.293], [7.534, 4.082, 4.912], [12.934, 12.287, 14.08], [11.391, 12.043, 11.028], [3.576, 5.912, 6.105], [2.166, 7.25, 9.973], [9.729, 1.651, 4.674], [9.602, 6.34, 1.949], [0.836, 6.503, 13.719], [4.347, 8.87, 5.425], [5.898, 4.64, 12.476], [0.092, 14.033, 10.119]], "Se": [[6.584, 4.656, 7.068], [1.205, 2.519, 4.36], [4.711, 6.502, 13.455], [1.009, 12.283, 8.719], [5.201, 2.999, 0.003], [2.644, 13.627, 2.606], [8.796, 13.617, 5.272], [4.305, 5.35, 3.828], [4.923, 10.815, 14.097], [6.575, 8.352, 6.302], [4.466, 11.259, 5.374], [6.349, 13.698, 1.907], [2.529, 12.416, 12.054], [9.584, 12.184, 1.679], [9.494, 5.066, 11.708], [1.334, 6.158, 5.271], [11.289, 7.288, 7.858], [0.994, 4.328, 11.183], [4.787, 2.276, 3.682], [9.409, 10.078, 6.347], [9.672, 0.453, 13.272], [12.052, 0.973, 4.663], [3.013, 3.894, 7.322], [7.382, 5.446, 1.753], [0.769, 10.031, 4.57], [2.35, 8.693, 7.98], [12.73, 0.831, 8.474], [2.016, 4.697, 0.636], [5.818, 13.341, 11.482], [13.981, 7.779, 10.35], [9.701, 10.846, 12.296], [12.799, 2.939, 1.595], [0.756, 7.643, 1.747], [4.458, 8.599, 3.001], [4.201, 3.893, 10.91], [2.954, 8.924, 11.466], [8.68, 7.321, 11.54], [7.557, 2.264, 10.365], [10.621, 3.428, 8.493], [9.762, 4.887, 5.334], [9.059, 1.837, 2.38], [11.642, 10.377, 9.305], [5.45, 6.65, 9.803], [11.677, 11.02, 3.817], [13.391, 11.125, 12.049], [9.261, 8.66, 1.399], [6.12, 13.931, 7.723], [11.926, 7.872, 13.002], [0.038, 0.201, 13.586], [2.042, 1.352, 9.73], [9.115, 12.726, 8.888], [11.9, 2.628, 11.937], [0.399, 11.026, 1.206], [7.457, 9.788, 9.633]]}}, "structure_relaxed_by_dft": {"cubic_cell_side_angstrom": 14.201, "positions_angstrom": {"As": [[7.726, 7.703, 9.322], [5.38, 8.215, 11.969], [8.784, 3.952, 9.528], [6.058, 1.224, 10.004], [8.831, 12.858, 13.344], [14.026, 0.609, 1.943], [13.854, 6.539, 8.264], [3.736, 12.183, 9.825], [8.867, 0.465, 7.514], [7.106, 10.644, 7.295], [12.45, 6.85, 2.136], [12.122, 6.998, 4.604], [4.175, 2.195, 12.395], [13.016, 11.652, 3.006], [12.04, 9.415, 5.341], [0.646, 8.443, 6.964], [11.422, 1.406, 10.14], [1.804, 2.925, 13.06], [3.075, 13.999, 8.225], [3.357, 11.182, 2.668], [10.632, 0.083, 1.615], [4.554, 0.116, 4.607], [5.689, 11.972, 2.343], [12.588, 3.312, 3.502], [4.972, 13.492, 13.058], [6.447, 6.131, 4.046], [12.846, 5.408, 13.532], [4.314, 2.848, 7.08], [9.617, 6.902, 4.326], [10.815, 11.496, 7.448], [1.868, 1.749, 2.782], [11.401, 8.651, 0.774], [13.408, 4.624, 11.176], [7.259, 4.147, 5.316], [13.209, 12.34, 13.976], [11.585, 12.026, 10.933], [3.447, 6.231, 6.057], [2.47, 7.503, 9.998], [9.577, 1.757, 4.632], [9.619, 5.596, 2.162], [0.952, 6.258, 13.942], [4.187, 8.887, 4.991], [6.243, 4.861, 12.732], [0.429, 0.084, 10.348]], "Se": [[6.046, 4.521, 7.386], [0.69, 3.251, 4.239], [4.78, 6.556, 13.609], [1.375, 12.333, 8.913], [5.563, 3.022, 14.169], [2.156, 13.988, 4.228], [8.895, 13.709, 5.314], [4.118, 5.536, 3.774], [5.664, 11.408, 14.155], [6.327, 8.626, 6.249], [3.458, 11.159, 5.107], [5.397, 0.2, 2.351], [2.905, 12.787, 11.979], [9.097, 12.365, 1.475], [10.012, 5.494, 10.939], [1.377, 7.07, 5.121], [11.692, 7.142, 7.778], [1.628, 4.53, 11.269], [4.527, 2.523, 4.657], [9.246, 9.843, 6.598], [10.412, 0.526, 13.45], [11.955, 1.271, 4.656], [2.416, 4.298, 7.106], [7.301, 4.889, 2.152], [14.173, 10.414, 4.758], [2.738, 8.98, 8.016], [12.972, 0.331, 8.598], [2.14, 4.359, 0.732], [6.313, 13.167, 11.038], [0.108, 7.765, 10.361], [10.097, 10.94, 12.485], [12.801, 2.566, 1.216], [0.566, 7.307, 1.899], [4.405, 8.976, 2.556], [4.775, 4.052, 10.952], [3.113, 9.073, 11.679], [8.682, 7.356, 11.517], [8.189, 1.992, 10.895], [11.014, 3.297, 8.751], [9.368, 5.171, 6.029], [9.067, 1.789, 2.304], [11.779, 10.258, 9.299], [5.525, 6.832, 9.945], [10.956, 10.501, 3.435], [13.736, 11.316, 11.877], [9.181, 7.679, 1.036], [6.47, 0.425, 7.745], [12.287, 7.674, 12.899], [0.792, 14.024, 14.106], [2.192, 1.609, 9.529], [9.231, 12.704, 8.862], [13.097, 2.235, 11.76], [14.085, 10.56, 1.102], [7.205, 10.005, 9.66]]}}, "run_times": ["melt and quench on a learned NEP in LAMMPS, and an anneal on PET-MAD-S 1.6, 6 runs (98 to 102 atoms): 1,092 to 1,535 s each on 4 vCPUs (AMD EPYC).", "r²SCAN+rVV10 relaxation in VASP, 6 runs (98 to 102 atoms): 554 to 2,174 s each on 16 vCPUs (AMD EPYC, Intel Xeon).", "r²SCAN response to a field in VASP, 4 runs (98 to 102 atoms): 1,520 to 2,463 s each on 16 vCPUs (AMD EPYC).", "r²SCAN+rVV10 force constants in VASP, 4 runs (98 to 102 atoms): 531 to 682 s each on 16 vCPUs (AMD EPYC).", "r²SCAN+rVV10 elastic constants in VASP, 6 runs (98 to 102 atoms): 700 to 1,324 s each on 16 vCPUs (AMD EPYC, Intel Xeon).", "HSE06 levels in VASP, 4 runs (98 to 102 atoms): 207 to 293 s each on 16 vCPUs (AMD EPYC, Intel Xeon).", "r²SCAN optical spectrum in VASP, 4 runs (98 to 102 atoms): 321 to 637 s each on 16 vCPUs (AMD EPYC)."]}